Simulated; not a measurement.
{"defect": "a vacancy of P", "place": "7.9 Å into the InP from interface 2, the lower cation-terminated (001) face of InP under Al₂O₃", "stack": "Al₂O₃ on In-terminated InP(001)", "series": ["the P vacancy in a stack of Al₂O₃ on In-terminated InP(001), by its depth at interface 2, the lower cation-terminated (001) face of InP under Al₂O₃"], "model": "The clean cell has 262 atoms and is 11.8 × 11.8 Å in the plane. It repeats 19 Å of InP and 13 Å of amorphous Al₂O₃, with no vacuum. The cell is a periodic stack of 19 Å of InP(001), at its own r²SCAN lattice in the plane, and 13 Å of amorphous Al₂O₃, of about 3.2 g/cm³. The channel's two faces have 34 In–O and 2 In–H bonds. The film has just enough oxygen to close every shell. The learned potentials NEP89 and PET-MAD melted the film and cooled it over about 140 ps, with restraints that kept the faces' chosen bonds, the layers and a small dipole, and kept it from crystallising. It was chosen from several such quenches for a clean gap and a weak field in the channel, in r²SCAN, as Al₂O₃ on cation-terminated In₀.₅Ga₀.₅As(001), whose elements were then changed. r²SCAN made and undid 12 defects in it, to let it settle, and relaxed its atoms and its period. A real interface has many local structures, and this is only one model. The disorder of so small a cell leaves a built-in field of about 0.5 V/nm in the film, in HSE06, which shifts its levels with depth.", "method": "Plane-wave PAW DFT in our DFT code, with waves that fade out about a cutoff of 510 eV and end at 561, the one k-point (¼, ¼, ¼) and 0.01 eV of Gaussian smearing. The meta-GGA r²SCAN and the screened hybrid HSE06 each relaxed all the atoms, at a fixed lattice. The learned potential PET-MAD, which knows no charge, relaxed 70 starts near this site and proposed 26 forms. Rough neutral single points, and then the relaxed states' orbitals, suggested which charges could be stable with the Fermi level between about -0.3 and 1.6 eV on HSE06's scale below. No charge past ±4 was tried, nor past ±2 in a cell that differs from the clean one only by an O atom or an added H. r²SCAN relaxed the likeliest forms, and some that were built by rule, with the charge +3, +2, +1, 0, −1, −2, −3 or −4. In each charge that it held, it also relaxed any new form among the lowest two that another learned potential found from those forms and 32 or more distortions. That search had two rounds, whose starts and forms are counted together, repeats included. The second had more and other distortions, and handed up to twice as many forms to r²SCAN. HSE06 relaxed the lowest of them and further starts, with the charge +3, +2, +1, 0, −1, −2 or −3. Each charge's lowest state was then solved again, in every functional, with a free spin and a search for lower electronic states. A charge counts only if it stays at the defect. Its periodic images are removed by this study's own solution of Komsa and Pasquarello's model, with a Gaussian charge and a fitted dipole between layers of calculated permittivity, lined up at the far atoms. As a check, HSE06 relaxed each state again in a cell of twice the area, without that search. A layer's band edges are calculated apart, in the same functional on a k-mesh, and lined up by the potential at its inner atoms. They are the bulk material's, and lack a thin layer's confinement, though a monolayer's are those of the lone sheet. A crystal's have r²SCAN's shift from spin–orbit coupling, which nothing else has, and a glass's lie in the tails of its bands. No energy has vibrations or temperature.", "known_errors": "Against 10 measured levels of dangling bonds at Si and SiC under SiO₂, HSE06 was 0.58 eV off on average (28% of the gap). That failed our check, as it did no better between like cases than predicting no change. On Si its +1/0 levels were on average 0.31 eV too low (28%), and its 0/−1 levels 0.13 eV too high (12%). On SiC those of a C adatom over a second-layer C, which may not be the measured centre, were 2.01 eV too high (62%). Against 46 measured levels of main-group defects in bulk crystals, placed in the middle of such stacks' channels, HSE06 gave a value for 43, and was 0.13 eV off on average (7% of the gap). That missed our marks, but beat predicting no change between like cases. Against 24 measured levels of transition metals placed likewise, HSE06 was 0.18 eV off on average (13% of the gap). That passed our check. Against 9 measured levels in insulators, which are less surely assigned, HSE06 gave a value for 7, and was 0.54 eV off on average (8% of the insulator's calculated gap), mostly too low. That missed our marks, but beat predicting no change between like cases. Against 36 measured valence offsets at insulators, HSE06 was 0.73 eV off on average (36% of their size), mostly too low. That missed our marks, but beat predicting no change between like cases. HSE06's isotropic hyperfine couplings were a median of 22% from 9 measured ones. That missed our marks, but beat predicting no change between like cases. This stack's HSE06 barrier for electrons from the valence edge of InP into amorphous Al₂O₃, as a mean over its interfaces, is 0.16 eV (4%) over the median of 2 laboratories' measurements, which span 0.6 eV. A 4×4 k-mesh moved r²SCAN's formation energies of seven defects by up to 0.03 eV (about 1%) in a stack on Si that is 12 Å wide, and a Si vacancy's by 0.18 eV (about 5%) in one of 11 Å. The search for forms had one round unless the method says two, and it can miss a lower one, above all in a glass. After one round, a harder search put some charge over 0.1 eV lower in r²SCAN in 18 of 70 random defects, by 0.55 eV on average (19% of those formation energies) and up to 1.3. After two, a third round did so in 8 of 50 others, by 0.47 eV on average (23% of those formation energies) and up to 1.0. A state with fewer than two unpaired electrons had our DFT code's light search for lower electronic states, and its standard one lowered none of 180 such states. In 139 defects, VASP's r²SCAN levels on the same structures differed by 0.02 eV on average (0.8% of the first layer's HSE06 gap).", "conventions": "Edges, levels and orbitals count from each functional's own valence edge of InP, where that layer comes nearest to the defect. A formation energy has the Fermi level there, and exchanges atoms with black P. A solid element has its r²SCAN structure, a dense k-mesh, and no spin unless it's Cr, Mn, Fe, Co or Ni. Atoms keep their numbers in the clean stack. The near atoms' places count from the defect's centre, with z across the layers. Each is at its periodic image nearest that, so a bond may cross the cell's edge. An IAO charge is an atom's charge in our DFT code's intrinsic atomic orbitals. A distortion includes any shift of whole layers against each other, which so small a cell can exaggerate.", "the_site_in_the_clean_stack_in_HSE06": {"atoms": [{"atom": "P46", "bonds_angstrom": ["In 2.555", "In 2.557", "In 2.559", "In 2.567"], "bond_angles_degrees": [108.6, 109.3, 109.5, 109.6, 109.7, 110.2], "iao_charge": -0.32}], "distances_between_its_neighbours_angstrom": [4.15, 4.17, 4.18, 4.19, 4.19, 4.2]}, "band_edges_eV": {"HSE06": {"InP": {"valence": 0.0, "conduction": 1.32}, "amorphous Al₂O₃": {"valence": -1.24, "conduction": 4.2}}, "HISS": {"InP": {"valence": 0.0, "conduction": 1.7}, "amorphous Al₂O₃": {"valence": -1.68, "conduction": 4.82}}, "TASK": {"InP": {"valence": 0.0, "conduction": 1.78}, "amorphous Al₂O₃": {"valence": -0.76, "conduction": 5.36}}, "r²SCAN": {"InP": {"valence": 0.0, "conduction": 1.0}, "amorphous Al₂O₃": {"valence": -0.69, "conduction": 3.68}}, "G₀W₀ from HSE06, in the bulk crystal, on HSE06's scale, with no like correction to the defect's levels": {"known_error": "G₀W₀'s edges aren't shown to be better than the hybrids'. It has no vertex terms or vibrations, its gap of Si is 1.41 eV, or 26% over the 1.12 measured at room temperature, and a start from r²SCAN made seven crystals' gaps 6 to 15% narrower.", "InP": {"valence": -0.57, "conduction": 0.9}}}, "lowest held charges as the Fermi level rises through the gap of InP": {"HSE06": ["+3", "+1", "−1"], "HISS": ["+3", "+1", "−1"], "TASK": ["+1", "−1"], "r²SCAN": ["+3", "+1", "−1"]}, "charge_transition_levels": [{"charges": "+3/+2", "eV": {"HSE06": 0.49, "HISS": 0.64, "TASK": 0.13, "r²SCAN": 0.18}, "against InP": {"in the gap": ["HSE06", "HISS", "TASK", "r²SCAN"]}, "in_HSE06": {"both_charges_can_be_the_lowest": false, "mass_weighted_distortion_angstrom_root_u": 7.5, "note": "The two charges differ in their bonds, so the distortion and any relaxation energy include that rebonding, which may have a barrier.", "from the edges of InP, eV": {"over_valence": 0.49, "under_conduction": 0.83}, "from the edges of amorphous Al₂O₃, eV": {"over_valence": 1.73, "under_conduction": 3.71}, "at the fixed atoms of charge +3": {"vertical_level_eV": 0.97, "relaxation_energy_eV": 0.48}, "at the fixed atoms of charge +2": {"vertical_level_eV": -0.12, "relaxation_energy_eV": 0.61}, "eV in a cell of twice the area": 0.5}}, {"charges": "+3/+1", "eV": {"HSE06": 0.32, "HISS": 0.52, "TASK": -0.07, "r²SCAN": 0.04}, "against InP": {"in the gap": ["HSE06", "HISS", "r²SCAN"], "under the valence edge": ["TASK"]}, "in_HSE06": {"both_charges_can_be_the_lowest": true, "mass_weighted_distortion_angstrom_root_u": 20.0, "note": "The two charges differ in their bonds, so the distortion and any relaxation energy include that rebonding, which may have a barrier.", "from the edges of InP, eV": {"over_valence": 0.32, "under_conduction": 1.0}, "from the edges of amorphous Al₂O₃, eV": {"over_valence": 1.56, "under_conduction": 3.88}, "eV in a cell of twice the area": 0.33}}, {"charges": "+2/+1", "eV": {"HSE06": 0.16, "HISS": 0.39, "TASK": -0.28, "r²SCAN": -0.1}, "against InP": {"in the gap": ["HSE06", "HISS"], "under the valence edge": ["TASK", "r²SCAN"]}, "in_HSE06": {"both_charges_can_be_the_lowest": false, "mass_weighted_distortion_angstrom_root_u": 15.2, "note": "The two charges differ in their bonds, so the distortion and any relaxation energy include that rebonding, which may have a barrier.", "from the edges of InP, eV": {"over_valence": 0.16, "under_conduction": 1.16}, "from the edges of amorphous Al₂O₃, eV": {"over_valence": 1.4, "under_conduction": 4.04}, "at the fixed atoms of charge +2": {"vertical_level_eV": 0.8, "relaxation_energy_eV": 0.64}, "eV in a cell of twice the area": 0.15}}, {"charges": "+1/0", "eV": {"HSE06": 1.14, "HISS": 1.38, "TASK": 0.9, "r²SCAN": 0.82}, "against InP": {"in the gap": ["HSE06", "HISS", "TASK", "r²SCAN"]}, "in_HSE06": {"both_charges_can_be_the_lowest": false, "mass_weighted_distortion_angstrom_root_u": 7.3, "from the edges of InP, eV": {"over_valence": 1.14, "under_conduction": 0.18}, "from the edges of amorphous Al₂O₃, eV": {"over_valence": 2.38, "under_conduction": 3.05}, "at the fixed atoms of charge +1": {"vertical_level_eV": 1.57, "relaxation_energy_eV": 0.42}, "at the fixed atoms of charge 0": {"vertical_level_eV": 0.73, "relaxation_energy_eV": 0.41}, "eV in a cell of twice the area": 1.17}}, {"charges": "+1/−1", "eV": {"HSE06": 1.03, "HISS": 1.29, "TASK": 0.77, "r²SCAN": 0.73}, "against InP": {"in the gap": ["HSE06", "HISS", "TASK", "r²SCAN"]}, "in_HSE06": {"both_charges_can_be_the_lowest": true, "mass_weighted_distortion_angstrom_root_u": 16.1, "note": "The two charges differ in their bonds, so the distortion and any relaxation energy include that rebonding, which may have a barrier.", "from the edges of InP, eV": {"over_valence": 1.03, "under_conduction": 0.29}, "from the edges of amorphous Al₂O₃, eV": {"over_valence": 2.27, "under_conduction": 3.17}, "eV in a cell of twice the area": 1.02}}, {"charges": "0/−1", "eV": {"HSE06": 0.92, "HISS": 1.2, "TASK": 0.64, "r²SCAN": 0.64}, "against InP": {"in the gap": ["HSE06", "HISS", "TASK", "r²SCAN"]}, "in_HSE06": {"both_charges_can_be_the_lowest": false, "mass_weighted_distortion_angstrom_root_u": 11.8, "note": "The two charges differ in their bonds, so the distortion and any relaxation energy include that rebonding, which may have a barrier.", "from the edges of InP, eV": {"over_valence": 0.92, "under_conduction": 0.4}, "from the edges of amorphous Al₂O₃, eV": {"over_valence": 2.16, "under_conduction": 3.28}, "at the fixed atoms of charge 0": {"vertical_level_eV": 1.56, "relaxation_energy_eV": 0.64}, "at the fixed atoms of charge −1": {"vertical_level_eV": 0.48, "relaxation_energy_eV": 0.44}, "eV in a cell of twice the area": 0.87}}], "U = E(q+1) + E(q−1) − 2E(q), in eV, by q": {"+2": {"HSE06": -0.33, "HISS": -0.25, "TASK": -0.42, "r²SCAN": -0.28}, "+1": {"HSE06": 0.98, "HISS": 0.99, "TASK": 1.19, "r²SCAN": 0.93}, "0": {"HSE06": -0.22, "HISS": -0.18, "TASK": -0.26, "r²SCAN": -0.18}, "−1": {"r²SCAN": 0.84}}, "charge_states": [{"charge": "+3", "formation_energy_eV": {"HSE06": 1.27, "HISS": 1.07, "r²SCAN": 2.09}, "in_HSE06": {"net_spin_moment_mu_B": 0, "atoms": [{"atom": "In56", "bonds_angstrom": {"P61": 2.482, "P64": 2.486, "P47": 2.491}, "bond_angles_degrees": [118.0, 118.3, 119.8], "iao_charge": 0.44, "iao_charge_in_the_clean_stack": 0.32}, {"atom": "In38", "bonds_angstrom": {"P30": 2.469, "P29": 2.478, "P45": 2.489}, "bond_angles_degrees": [118.2, 118.7, 119.4], "iao_charge": 0.44, "iao_charge_in_the_clean_stack": 0.32}, {"atom": "In49", "bonds_angstrom": {"P62": 2.484, "P57": 2.489, "P41": 2.494}, "bond_angles_degrees": [118.5, 118.5, 119.5], "iao_charge": 0.44, "iao_charge_in_the_clean_stack": 0.32}, {"atom": "In35", "bonds_angstrom": {"P32": 2.489, "P25": 2.493, "P43": 2.508}, "bond_angles_degrees": [118.2, 119.6, 119.9], "iao_charge": 0.46, "iao_charge_in_the_clean_stack": 0.32}], "distances_across_the_defect_angstrom": {"In56–In49": 5.12, "In56–In38": 5.16, "In38–In35": 5.18, "In38–In49": 5.19, "In49–In35": 5.19, "In56–In35": 5.21}, "new_bonds_angstrom": {"In8–O175": 2.35, "O165–Al213": 2.26, "Al220–O228": 2.0}, "largest_move_of_a_host_atom_angstrom": {"within 5 Å": 0.67, "beyond": 0.54}, "localised_orbitals": [{"eV": 0.93, "spin": "both", "filling": 0.0, "share_on_the_near_atoms": 0.73, "largest_shares": {"In49": 0.16, "In56": 0.16, "In35": 0.11, "In38": 0.1}}, {"eV": 1.68, "spin": "both", "filling": 0.0, "share_on_the_near_atoms": 0.42, "largest_shares": {"In35": 0.13, "In38": 0.04, "In56": 0.04, "In7": 0.03}}, {"eV": 1.79, "spin": "both", "filling": 0.0, "share_on_the_near_atoms": 0.46, "largest_shares": {"In38": 0.2, "In35": 0.04, "P29": 0.04, "P45": 0.04}}], "included_correction_for_periodic_images_eV": 0.39, "near_atoms_angstrom": {"In56": [-1.83, 1.79, 1.82], "In49": [1.78, -1.85, 1.84], "In35": [1.81, 1.76, -1.9], "In38": [-1.9, -1.86, -1.82], "P43": [2.92, 2.92, 0.03], "P32": [-0.1, 2.9, -3.01], "P57": [2.93, 0.03, 3.0], "P41": [2.93, -3.02, -0.04], "P64": [0.02, 2.94, 3.02], "P47": [-3.02, 2.95, -0.04], "P30": [-0.04, -2.99, -2.99], "P61": [-3.0, -0.06, 2.99], "P62": [-0.06, -3.02, 3.02], "P25": [2.99, -0.11, -3.06], "P45": [-3.03, -3.04, 0.05], "P29": [-3.09, -0.04, -3.01], "In51": [1.43, 4.43, 1.48]}}, "change of HSE06's formation energy in a cell of twice the area, eV": 0.02}, {"charge": "+2", "formation_energy_eV": {"HSE06": 1.76, "HISS": 1.72, "r²SCAN": 2.26}, "in_HSE06": {"net_spin_moment_mu_B": 1, "atoms": [{"atom": "In56", "bonds_angstrom": {"P61": 2.529, "P64": 2.536, "P47": 2.547}, "bond_angles_degrees": [110.9, 111.3, 111.8], "iao_charge": 0.25, "iao_charge_in_the_clean_stack": 0.32}, {"atom": "In38", "bonds_angstrom": {"P30": 2.485, "P29": 2.492, "P45": 2.494}, "bond_angles_degrees": [115.9, 117.0, 118.0], "iao_charge": 0.39, "iao_charge_in_the_clean_stack": 0.32}, {"atom": "In49", "bonds_angstrom": {"P62": 2.506, "P57": 2.51, "P41": 2.524}, "bond_angles_degrees": [114.3, 115.2, 115.7], "iao_charge": 0.34, "iao_charge_in_the_clean_stack": 0.32}, {"atom": "In35", "bonds_angstrom": {"P32": 2.499, "P25": 2.507, "P43": 2.508}, "bond_angles_degrees": [117.5, 117.6, 118.5], "iao_charge": 0.41, "iao_charge_in_the_clean_stack": 0.32}], "distances_across_the_defect_angstrom": {"In56–In49": 4.43, "In56–In38": 4.59, "In56–In35": 4.66, "In38–In49": 4.79, "In49–In35": 4.81, "In38–In35": 4.94}, "new_bonds_angstrom": {"In8–O175": 2.41, "Al220–O228": 2.02}, "largest_move_of_a_host_atom_angstrom": {"within 5 Å": 0.49, "beyond": 0.53}, "hirshfeld_spins": {"In56": 0.28, "In49": 0.16, "In38": 0.08, "In35": 0.07}, "hyperfine_couplings_MHz": [{"atom": "In56", "isotope": "In-115", "isotropic": 795.2, "principal_values": [717.0, 718.4, 950.1]}, {"atom": "In49", "isotope": "In-115", "isotropic": 180.8, "principal_values": [139.6, 140.7, 262.0]}, {"atom": "P61", "isotope": "P-31", "isotropic": 33.7, "principal_values": [19.1, 21.4, 60.5]}, {"atom": "P64", "isotope": "P-31", "isotropic": 31.3, "principal_values": [17.2, 19.3, 57.6]}], "localised_orbitals": [{"eV": -0.04, "spin": "up", "filling": 1.0, "share_on_the_near_atoms": 0.77, "largest_shares": {"In56": 0.25, "In49": 0.14, "In38": 0.07, "In35": 0.06}}, {"eV": 0.73, "spin": "down", "filling": 0.0, "share_on_the_near_atoms": 0.76, "largest_shares": {"In56": 0.2, "In49": 0.15, "In38": 0.09, "In35": 0.08}}, {"eV": 1.55, "spin": "up", "filling": 0.0, "share_on_the_near_atoms": 0.48, "largest_shares": {"In35": 0.2, "In56": 0.05, "P25": 0.04, "In7": 0.04}}, {"eV": 1.63, "spin": "down", "filling": 0.0, "share_on_the_near_atoms": 0.37, "largest_shares": {"In35": 0.14, "In7": 0.04, "In38": 0.04, "P25": 0.04}}], "included_correction_for_periodic_images_eV": 0.16, "near_atoms_angstrom": {"In56": [-1.53, 1.48, 1.54], "In49": [1.59, -1.65, 1.68], "In35": [1.73, 1.69, -1.78], "In38": [-1.81, -1.76, -1.7], "P43": [2.93, 2.93, 0.04], "P47": [-2.97, 2.91, -0.01], "P64": [0.0, 2.91, 2.98], "P41": [2.91, -2.98, -0.02], "P32": [-0.09, 2.9, -2.99], "P57": [2.92, 0.02, 2.99], "P30": [-0.04, -2.97, -2.96], "P61": [-2.97, -0.04, 2.96], "P25": [2.97, -0.1, -3.03], "P62": [-0.05, -3.01, 3.0], "P29": [-3.07, -0.04, -2.98], "P45": [-3.03, -3.04, 0.06], "In51": [1.43, 4.41, 1.5]}}, "change of HSE06's formation energy in a cell of twice the area, eV": 0.03, "higher_forms_without_the_electronic_search": {"r²SCAN": [{"eV_higher": 0.14, "net_spin_moment_mu_B": 1}]}}, {"charge": "+1", "formation_energy_eV": {"HSE06": 1.92, "HISS": 2.11, "r²SCAN": 2.16}, "in_HSE06": {"net_spin_moment_mu_B": 0, "atoms": [{"atom": "In56", "bonds_angstrom": {"P61": 2.588, "P47": 2.602, "P64": 2.668, "In38": 3.253}, "bond_angles_degrees": [98.6, 99.1, 99.1, 99.4, 105.2, 149.9], "iao_charge": 0.16, "iao_charge_in_the_clean_stack": 0.32}, {"atom": "In38", "bonds_angstrom": {"P45": 2.591, "P29": 2.598, "P30": 2.636, "In56": 3.253}, "bond_angles_degrees": [98.8, 99.3, 99.5, 100.2, 105.1, 148.7], "iao_charge": 0.17, "iao_charge_in_the_clean_stack": 0.32}, {"atom": "In49", "bonds_angstrom": {"P62": 2.496, "P57": 2.503, "P41": 2.504}, "bond_angles_degrees": [115.3, 116.9, 117.0], "iao_charge": 0.39, "iao_charge_in_the_clean_stack": 0.32}, {"atom": "In35", "bonds_angstrom": {"P32": 2.496, "P25": 2.503, "P43": 2.507}, "bond_angles_degrees": [117.7, 118.1, 118.5], "iao_charge": 0.43, "iao_charge_in_the_clean_stack": 0.32}], "distances_across_the_defect_angstrom": {"In56–In38": 3.25, "In56–In49": 4.24, "In38–In49": 4.24, "In38–In35": 4.37, "In56–In35": 4.38, "In49–In35": 4.94}, "new_bonds_angstrom": {"In38–In56": 3.25}, "largest_move_of_a_host_atom_angstrom": {"within 5 Å": 0.5, "beyond": 0.16}, "localised_orbitals": [{"eV": -0.61, "spin": "both", "filling": 1.0, "share_on_the_near_atoms": 0.44, "largest_shares": {"In38": 0.09, "In56": 0.09, "P45": 0.04, "P61": 0.04}}, {"eV": 1.5, "spin": "both", "filling": 0.0, "share_on_the_near_atoms": 0.57, "largest_shares": {"In35": 0.13, "In38": 0.1, "In49": 0.07, "In56": 0.06}}, {"eV": 1.71, "spin": "both", "filling": 0.0, "share_on_the_near_atoms": 0.5, "largest_shares": {"In35": 0.12, "In38": 0.08, "In56": 0.07, "In49": 0.04}}, {"eV": 1.82, "spin": "both", "filling": 0.0, "share_on_the_near_atoms": 0.65, "largest_shares": {"In49": 0.22, "In56": 0.11, "In38": 0.06, "P41": 0.05}}], "included_correction_for_periodic_images_eV": 0.06, "near_atoms_angstrom": {"In56": [-1.41, 1.13, 1.16], "In38": [-1.42, -1.18, -1.13], "In49": [1.66, -1.74, 1.72], "In35": [1.77, 1.73, -1.79], "P30": [-0.07, -2.73, -2.77], "P64": [-0.06, 2.74, 2.8], "P47": [-2.93, 2.89, 0.0], "P61": [-2.93, -0.03, 2.91], "P29": [-2.97, -0.03, -2.88], "P45": [-2.92, -2.94, 0.04], "P57": [2.94, 0.01, 2.97], "P32": [-0.06, 2.94, -2.98], "P43": [2.97, 2.95, 0.04], "P41": [2.97, -2.98, -0.02], "P25": [3.01, -0.07, -3.02], "P62": [-0.04, -3.03, 3.01], "In51": [1.41, 4.37, 1.5]}}, "change of HSE06's formation energy in a cell of twice the area, eV": 0.02, "higher_forms_without_the_electronic_search": {"r²SCAN": [{"eV_higher": 0.05, "net_spin_moment_mu_B": 0}]}}, {"charge": "0", "formation_energy_eV": {"HSE06": 3.06, "HISS": 3.49, "r²SCAN": 2.98}, "in_HSE06": {"net_spin_moment_mu_B": 1, "atoms": [{"atom": "In56", "bonds_angstrom": {"P47": 2.604, "P61": 2.616, "P64": 2.707, "In38": 3.178}, "bond_angles_degrees": [96.2, 97.7, 99.3, 100.7, 104.2, 152.1], "iao_charge": 0.17, "iao_charge_in_the_clean_stack": 0.32}, {"atom": "In38", "bonds_angstrom": {"P45": 2.587, "P29": 2.593, "P30": 2.645, "In56": 3.178}, "bond_angles_degrees": [98.9, 99.6, 100.2, 101.2, 106.8, 146.1], "iao_charge": 0.18, "iao_charge_in_the_clean_stack": 0.32}, {"atom": "In49", "bonds_angstrom": {"P41": 2.501, "P57": 2.505, "P62": 2.517}, "bond_angles_degrees": [115.4, 115.6, 116.3], "iao_charge": 0.39, "iao_charge_in_the_clean_stack": 0.32}, {"atom": "In35", "bonds_angstrom": {"P43": 2.579, "P25": 2.596, "P32": 2.597}, "bond_angles_degrees": [106.5, 107.5, 108.3], "iao_charge": 0.17, "iao_charge_in_the_clean_stack": 0.32}], "distances_across_the_defect_angstrom": {"In56–In38": 3.18, "In56–In35": 3.78, "In38–In35": 3.9, "In56–In49": 4.19, "In38–In49": 4.25, "In49–In35": 4.33}, "new_bonds_angstrom": {"In38–In56": 3.18}, "largest_move_of_a_host_atom_angstrom": {"within 5 Å": 0.56, "beyond": 0.18}, "hirshfeld_spins": {"In35": 0.33, "In38": 0.09, "P43": 0.06, "P25": 0.05}, "hyperfine_couplings_MHz": [{"atom": "In35", "isotope": "In-115", "isotropic": 3203.3, "principal_values": [3113.2, 3115.7, 3381.1]}, {"atom": "In38", "isotope": "In-115", "isotropic": 1019.3, "principal_values": [994.3, 1000.7, 1063.0]}, {"atom": "P43", "isotope": "P-31", "isotropic": 209.5, "principal_values": [191.6, 195.9, 241.1]}, {"atom": "P25", "isotope": "P-31", "isotropic": 149.4, "principal_values": [131.6, 136.0, 180.5]}], "localised_orbitals": [{"eV": -0.48, "spin": "down", "filling": 1.0, "share_on_the_near_atoms": 0.45, "largest_shares": {"In56": 0.09, "In38": 0.07, "P45": 0.04, "P61": 0.04}}, {"eV": 0.82, "spin": "up", "filling": 1.0, "share_on_the_near_atoms": 0.71, "largest_shares": {"In35": 0.27, "In38": 0.09, "P43": 0.06, "P25": 0.06}}, {"eV": 1.52, "spin": "down", "filling": 0.0, "share_on_the_near_atoms": 0.62, "largest_shares": {"In35": 0.2, "In38": 0.09, "In56": 0.05, "In49": 0.05}}, {"eV": 1.75, "spin": "up", "filling": 0.0, "share_on_the_near_atoms": 0.53, "largest_shares": {"In49": 0.13, "In38": 0.09, "In56": 0.07, "In35": 0.04}}, {"eV": 1.82, "spin": "down", "filling": 0.0, "share_on_the_near_atoms": 0.46, "largest_shares": {"In49": 0.1, "In38": 0.07, "In35": 0.06, "In56": 0.05}}], "included_correction_for_periodic_images_eV": 0.0, "near_atoms_angstrom": {"In56": [-1.4, 1.1, 1.08], "In38": [-1.48, -1.18, -1.13], "In35": [1.45, 1.38, -1.39], "In49": [1.68, -1.68, 1.66], "P30": [-0.07, -2.72, -2.76], "P64": [-0.07, 2.73, 2.78], "P32": [-0.01, 2.89, -2.92], "P61": [-2.92, -0.02, 2.89], "P47": [-2.93, 2.9, -0.02], "P29": [-2.99, -0.01, -2.89], "P43": [2.96, 2.94, 0.01], "P45": [-2.95, -2.96, 0.04], "P25": [2.96, -0.02, -2.96], "P57": [2.97, 0.03, 2.97], "P62": [-0.02, -3.0, 2.97], "P41": [2.98, -2.98, -0.03], "In51": [1.44, 4.35, 1.48]}}, "change of HSE06's formation energy in a cell of twice the area, eV": 0.04, "higher_forms_without_the_electronic_search": {"r²SCAN": [{"eV_higher": 0.08, "net_spin_moment_mu_B": 1}]}}, {"charge": "−1", "formation_energy_eV": {"HSE06": 3.98, "HISS": 4.69, "r²SCAN": 3.62}, "in_HSE06": {"net_spin_moment_mu_B": 0, "atoms": [{"atom": "In56", "bonds_angstrom": {"P61": 2.576, "P47": 2.583, "P64": 2.765, "In38": 3.084}, "bond_angles_degrees": [96.6, 96.7, 101.3, 102.3, 108.5, 148.1], "iao_charge": 0.19, "iao_charge_in_the_clean_stack": 0.32}, {"atom": "In38", "bonds_angstrom": {"P45": 2.57, "P29": 2.587, "P30": 2.71, "In56": 3.084}, "bond_angles_degrees": [97.4, 98.4, 101.2, 102.3, 108.4, 146.0], "iao_charge": 0.17, "iao_charge_in_the_clean_stack": 0.32}, {"atom": "In49", "bonds_angstrom": {"P41": 2.582, "P57": 2.583, "P62": 2.776, "In35": 3.108}, "bond_angles_degrees": [95.8, 96.5, 101.7, 101.8, 109.1, 148.8], "iao_charge": 0.19, "iao_charge_in_the_clean_stack": 0.32}, {"atom": "In35", "bonds_angstrom": {"P43": 2.58, "P25": 2.601, "P32": 2.734, "In49": 3.108}, "bond_angles_degrees": [98.7, 99.1, 100.5, 101.0, 110.8, 145.0], "iao_charge": 0.18, "iao_charge_in_the_clean_stack": 0.32}], "distances_across_the_defect_angstrom": {"In56–In38": 3.08, "In49–In35": 3.11, "In56–In49": 3.83, "In38–In49": 3.84, "In56–In35": 3.89, "In38–In35": 3.92}, "new_bonds_angstrom": {"In35–In49": 3.11, "In38–In56": 3.08}, "largest_move_of_a_host_atom_angstrom": {"within 5 Å": 0.59, "beyond": 0.19}, "localised_orbitals": [{"eV": 0.57, "spin": "both", "filling": 1.0, "share_on_the_near_atoms": 0.72, "largest_shares": {"In35": 0.11, "In38": 0.11, "In49": 0.08, "In56": 0.08}}, {"eV": 1.95, "spin": "both", "filling": 0.0, "share_on_the_near_atoms": 0.37, "largest_shares": {"In49": 0.09, "In35": 0.07, "In99": 0.04, "In65": 0.04}}, {"eV": 2.1, "spin": "both", "filling": 0.0, "share_on_the_near_atoms": 0.42, "largest_shares": {"In56": 0.1, "In38": 0.06, "In49": 0.04, "In35": 0.03}}], "included_correction_for_periodic_images_eV": 0.03, "near_atoms_angstrom": {"In49": [1.58, -1.08, 1.08], "In56": [-1.59, 1.07, 1.09], "In38": [-1.61, -1.13, -1.07], "In35": [1.61, 1.1, -1.13], "P30": [-0.11, -2.69, -2.71], "P32": [0.06, 2.7, -2.72], "P64": [-0.11, 2.72, 2.74], "P62": [0.12, -2.76, 2.74], "P57": [2.97, 0.04, 2.95], "P43": [2.99, 2.94, 0.04], "P47": [-2.99, 2.93, -0.02], "P41": [2.98, -2.95, -0.02], "P61": [-3.0, -0.03, 2.94], "P29": [-3.05, -0.02, -2.91], "P45": [-3.0, -2.99, 0.04], "P25": [3.02, -0.07, -2.97], "In51": [1.41, 4.34, 1.47]}}, "change of HSE06's formation energy in a cell of twice the area, eV": -0.01, "higher_forms_without_the_electronic_search": {"r²SCAN": [{"eV_higher": 0.18, "net_spin_moment_mu_B": 0, "new_bonds_angstrom": {"In35–In56": 3.11, "In38–In49": 3.09}}, {"eV_higher": 0.24, "net_spin_moment_mu_B": 0, "new_bonds_angstrom": {"In35–In38": 3.11, "In49–In56": 3.16}}]}}], "to_add_to_HSE06's_formation_energies_eV": {"with P from InP that is in equilibrium with the element In": -0.67}, "HSE06's levels beyond that range, without the electronic search, eV": {"−1/−2": 1.83, "−1/−3": 1.82}, "charges_tried_and_not_held": {"r²SCAN": {"−4": "an electron lay in the stack's own empty states, wholly or in part"}}, "agreement_of_the_functionals": {"formation_energies_of_one_sign": "5 of 5"}, "run_times": ["r²SCAN relaxation in our DFT code, 52 runs (261 to 262 atoms): 101 to 3,396 s each on 16 vCPUs (AMD EPYC, AMD EPYC 9755, Intel Xeon, Intel Xeon 6975P-C, Intel Xeon Platinum 8375C).", "search of the defect's forms with the learned potential PET-MAD, 2 runs (261 atoms): 349 to 423 s each on 16 vCPUs (AMD EPYC).", "r²SCAN single point with a search for lower states in our DFT code, 8 runs (261 to 262 atoms): 168 to 904 s each on 16 vCPUs (AMD EPYC, Intel Xeon).", "r²SCAN rough single points on the proposed forms in our DFT code, 5 runs (261 atoms): 43 to 435 s each on 16 vCPUs (AMD EPYC, Intel Xeon).", "relaxations with a learned potential, and not DFT, 14 runs (261 atoms): 3 to 15 s each on one shared H100.", "HSE06 relaxation in our DFT code, 13 runs (261 to 262 atoms): 209 to 1,498 s each on 32 vCPUs (AMD EPYC, Intel Xeon).", "HSE06 single point with a search for lower states in our DFT code (262 atoms): 54 s on one H200.", "HSE06 single point with a search for lower states in our DFT code, 12 runs (261 atoms): 45 to 51 s each on one H100.", "HISS single point with a search for lower states in our DFT code, 5 runs (261 atoms): 60 to 61 s each on one H100.", "HISS single point with a search for lower states in our DFT code (262 atoms): 61 s on one H200.", "TASK single point with a search for lower states in our DFT code, 5 runs (261 atoms): 14 to 19 s each on one H100.", "TASK single point with a search for lower states in our DFT code (262 atoms): 163 s on 16 vCPUs (AMD EPYC).", "r²SCAN relaxation in our DFT code (262 atoms): 13 s on one H100.", "HSE06 relaxation in our DFT code (524 atoms): 54 s on one H200.", "HSE06 relaxation in our DFT code, 5 runs (523 atoms): 54 to 218 s each on one H100."]}